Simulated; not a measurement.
{"material": "amorphous SiO₂/largely crystalline HfO₂ with an oxide layer of 50% Ca and 50% U", "family": "dipole layers between amorphous silica and largely crystalline hafnia", "design": {"dopant": "U", "codopant": "Ca", "share": 50}, "added_cations_1e14_per_cm2": {"Ca": 3.63, "U": 3.63}, "method": "Learned potentials made this structure. NEP89 quenched the two films, and PET-MAD relaxed them, and then, with every mass set to 25 u, melted the middle of the stack at 5000 K, held it at 3200 K for 4.5 ps, cooled it to 1400 K in 9 ps and then to 100 K, and relaxed it. r²SCAN at 500 eV (PAW, Γ point, dipole correction) then relaxed it for up to 12 steps, towards 0.12 eV/Å. Atoms tagged 0 stayed where the potentials put them, and those tagged 2 moved as one body. The undoped stacks' and crystalline oxides' values were calculated beforehand in the DFT code, with the same PAW files. A threshold shift is the vacuum step of a blank, which is the same stack with a layer of HfO₂, less this stack's.", "check_against_measurements": "This method missed its check: for six elements, differences between mean shifts were 0.32 V off, where 0.25 was allowed and predicting no change gives 0.44. That supports a large change's direction, and not its size. The other quantities are unchecked. No measured shift was compared for Ca. No measured shift was compared for U.", "limits": "There is no silicon channel, gate metal or fixed charge, and the layer was put at the interface by hand. The potentials have no explicit long-range electrostatics. PET-MAD's energies favour large dipoles more than r²SCAN's do, so it probably exaggerates differences between layers. The slab's free faces can set its gap. The melt's height is fixed by an assumed volume for each oxide, which the added thickness mostly repeats.", "note": "This is one small glass. Its step scatters from glass to glass by 0.6 to 1.2 V, depending on the layer, so only the mean of many is a prediction. A state's shares are as the DFT code divides it among the atoms, and another division would give other shares.", "zero_of_the_shifts": "The blank only adds HfO₂ to HfO₂, which should shift nothing, yet its vacuum step lies 0.26 ± 0.05 V from that of the stack with no layer, for an unknown cause. So the zero of these shifts is unsure by about that much, and those from the blank were mostly more negative than the measured ones.", "threshold_shift_of_all_cells_V": {"mean": -0.321, "standard_error": 0.074, "cells": 124, "mean_from_the_stack_with_no_layer": -0.041}, "r2SCAN": {"vacuum_step_hafnia_less_silica_eV": 0.047, "slab_gap_eV": 1.026, "highest_filled_state_shares": {"O": 0.95, "Si": 0.0, "Hf": 0.05, "Ca": 0.0, "U": 0.0}, "lowest_empty_state_shares": {"O": 0.09, "Si": 0.0, "Hf": 0.0, "Ca": 0.0, "U": 0.9}, "threshold_shift_V": -1.102, "largest_force_left_eV_per_angstrom": 0.087, "dopants": {"Ca": {"effective_coordination_number": 4.59, "oxygen_bond_angstrom": 2.31, "share_of_its_oxygens_on_Si": 0.47, "share_of_its_oxygens_on_Hf": 0.47}, "U": {"effective_coordination_number": 4.49, "oxygen_bond_angstrom": 2.021, "share_of_its_oxygens_on_Si": 0.15, "share_of_its_oxygens_on_Hf": 0.6}}, "Si_O_Si_bridges": 43, "oxygens_on_one_Si": 10, "O_O_bonds": 0}, "structure_from_the_learned_potentials": {"cell_angstrom": [10.5, 10.5, 29.0], "elements": "O Si O O O Si Si Si Si O O Si O O Si O O Si O O O Si O O O O O Si Si Si O O O O O Si O Si O Si O O O Si Si O O O Si Si O O Si O Si O O O O O O Si O O Si O O O O O O Si Hf O O Hf O Hf O Hf O O Hf O Hf O O O O O Hf Hf Hf O O Hf O O O Hf O Hf O Hf O O O O Hf Hf Hf Hf O Hf O O O Hf O O O O O Hf O Hf O O O O Hf O O O O Hf O O O O O Hf O O Ca O Ca Ca Ca O O O O O O O U O O O U U O U O O O O", "tags": "000101101000011110101101111000110100010111000001100111101000011001010111222211211122221111112221221122221111221112222112212122111112211121222211111111111111111111111111", "positions_angstrom": [[9.705, 2.914, 5.086], [5.353, 4.503, 6.497], [2.316, 9.972, 5.61], [7.584, 1.889, 9.493], [0.91, 6.389, 7.426], [10.028, 8.545, 13.159], [7.347, 0.267, 9.632], [0.956, 6.766, 5.827], [0.05, 7.115, 10.639], [6.154, 0.969, 7.692], [7.594, 1.298, 5.524], [10.492, 2.656, 8.236], [0.578, 3.699, 7.141], [7.983, 9.663, 8.6], [3.566, 4.453, 12.202], [1.508, 6.744, 10.041], [2.463, 10.348, 10.042], [9.18, 1.547, 5.862], [5.739, 10.377, 9.856], [6.654, 5.392, 6.117], [7.666, 3.924, 11.013], [2.806, 0.175, 11.698], [1.204, 1.643, 8.614], [7.692, 4.449, 18.204], [3.609, 7.936, 18.227], [4.289, 3.324, 13.179], [3.219, 9.241, 12.301], [7.882, 5.614, 7.123], [3.874, 9.891, 6.147], [2.011, 6.292, 8.612], [9.248, 1.912, 11.741], [9.862, 7.931, 9.416], [5.508, 2.968, 5.98], [8.776, 3.579, 13.487], [10.183, 0.298, 5.513], [0.75, 9.684, 6.076], [4.953, 0.424, 5.444], [8.318, 8.104, 8.968], [9.308, 1.839, 7.461], [4.011, 3.839, 9.171], [10.358, 0.035, 10.151], [4.349, 4.268, 10.729], [0.666, 5.363, 5.004], [6.073, 1.426, 6.126], [3.725, 6.947, 6.309], [9.153, 5.271, 6.278], [5.13, 4.514, 8.118], [2.589, 4.664, 8.845], [8.016, 2.871, 12.305], [10.303, 4.247, 5.819], [4.221, 5.457, 5.852], [9.749, 3.394, 9.456], [1.135, 0.096, 9.112], [7.951, 10.33, 11.087], [8.117, 3.446, 9.492], [3.804, 10.355, 7.711], [9.51, 5.996, 11.195], [2.442, 7.147, 5.373], [4.506, 8.368, 6.072], [0.769, 9.697, 7.709], [0.193, 8.203, 5.61], [9.472, 0.331, 11.468], [0.465, 8.003, 11.922], [7.91, 7.113, 7.773], [4.909, 0.551, 8.661], [6.631, 2.092, 12.635], [7.689, 4.542, 8.344], [4.25, 2.147, 9.03], [3.37, 6.848, 7.906], [4.343, 0.935, 12.011], [3.976, 5.768, 13.107], [5.049, 1.926, 13.115], [0.619, 6.63, 23.558], [0.61, 2.628, 21.99], [0.619, 5.154, 22.174], [4.117, 1.376, 23.57], [2.259, 9.226, 20.245], [2.497, 6.26, 17.734], [2.368, 5.48, 23.99], [5.249, 5.927, 14.72], [2.781, 9.263, 15.618], [7.882, 1.036, 19.447], [5.866, 4.04, 22.464], [5.869, 0.228, 23.996], [0.615, 1.373, 23.569], [7.615, 10.407, 22.175], [3.091, 2.158, 16.77], [0.559, 8.305, 14.372], [10.385, 9.8, 18.252], [1.496, 6.408, 19.654], [4.109, 9.605, 19.453], [0.723, 4.535, 19.709], [7.617, 6.629, 23.56], [4.113, 7.877, 21.982], [0.617, 10.408, 22.168], [4.433, 8.403, 16.356], [2.366, 2.67, 23.944], [7.612, 2.63, 21.984], [7.766, 8.725, 18.001], [9.188, 7.324, 17.167], [5.869, 7.919, 23.937], [7.616, 1.378, 23.568], [4.118, 10.404, 22.181], [2.367, 4.038, 22.468], [5.783, 6.822, 16.621], [9.132, 2.349, 17.486], [5.043, 8.031, 14.469], [4.798, 10.139, 17.41], [5.866, 9.291, 22.465], [9.366, 9.294, 22.454], [5.775, 5.222, 17.838], [0.897, 9.309, 16.097], [5.899, 3.751, 20.327], [4.117, 6.624, 23.565], [2.36, 7.922, 23.935], [9.359, 2.674, 23.946], [7.612, 7.879, 21.975], [0.501, 8.218, 19.774], [2.438, 3.866, 20.386], [9.368, 5.485, 23.988], [4.116, 5.153, 22.175], [9.303, 9.063, 20.433], [9.367, 7.925, 23.925], [4.919, 1.499, 16.615], [4.113, 2.626, 21.985], [2.365, 9.29, 22.46], [5.768, 4.351, 15.901], [0.328, 0.708, 16.143], [3.936, 1.07, 19.503], [5.878, 9.166, 20.272], [7.532, 7.902, 19.869], [9.368, 0.23, 23.986], [5.867, 5.478, 23.988], [9.36, 6.889, 19.149], [5.881, 7.251, 12.049], [4.149, 2.983, 19.728], [2.362, 0.228, 23.989], [3.879, 4.846, 18.384], [7.616, 5.157, 22.172], [0.619, 7.879, 21.971], [5.864, 2.671, 23.939], [9.365, 4.042, 22.469], [0.813, 7.626, 17.339], [1.001, 2.413, 18.785], [8.077, 3.946, 15.559], [6.94, 5.523, 13.678], [0.631, 2.935, 12.912], [2.634, 7.594, 13.589], [5.428, 9.351, 12.634], [7.464, 7.572, 10.217], [9.268, 9.049, 16.005], [9.394, 3.951, 20.293], [5.649, 2.714, 18.088], [8.589, 7.841, 13.12], [1.042, 4.752, 17.716], [7.183, 0.774, 16.58], [7.742, 2.9, 19.289], [8.791, 5.866, 16.109], [0.712, 3.277, 15.225], [5.113, 1.245, 14.591], [8.743, 0.096, 17.427], [0.957, 2.633, 16.934], [3.288, 6.512, 15.892], [7.526, 6.39, 11.928], [2.0, 4.376, 12.106], [1.665, 1.094, 12.274], [9.827, 10.133, 12.869], [6.412, 6.451, 19.283]]}, "structure_after_r2SCAN": {"cell_angstrom": [10.5, 10.5, 29.0], "elements": "O Si O O O Si Si Si Si O O Si O O Si O O Si O O O Si O O O O O Si Si Si O O O O O Si O Si O Si O O O Si Si O O O Si Si O O Si O Si O O O O O O Si O O Si O O O O O O Si Hf O O Hf O Hf O Hf O O Hf O Hf O O O O O Hf Hf Hf O O Hf O O O Hf O Hf O Hf O O O O Hf Hf Hf Hf O Hf O O O Hf O O O O O Hf O Hf O O O O Hf O O O O Hf O O O O O Hf O O Ca O Ca Ca Ca O O O O O O O U O O O U U O U O O O O", "tags": "000101101000011110101101111000110100010111000001100111101000011001010111222211211122221111112221221122221111221112222112212122111112211121222211111111111111111111111111", "positions_angstrom": [[9.705, 2.914, 5.086], [5.353, 4.503, 6.497], [2.316, 9.972, 5.61], [7.58, 1.885, 9.469], [0.91, 6.389, 7.426], [9.917, 8.502, 13.122], [7.349, 0.267, 9.594], [0.956, 6.766, 5.827], [0.006, 7.097, 10.604], [6.154, 0.969, 7.692], [7.594, 1.298, 5.524], [10.492, 2.656, 8.236], [0.578, 3.699, 7.141], [7.982, 9.679, 8.545], [3.496, 4.451, 12.128], [1.478, 6.736, 10.033], [2.426, 10.336, 10.012], [9.18, 1.547, 5.862], [5.741, 10.359, 9.84], [6.654, 5.392, 6.117], [7.636, 3.899, 11.0], [2.727, 0.151, 11.662], [1.204, 1.643, 8.614], [7.556, 4.575, 18.007], [3.469, 8.118, 18.034], [4.242, 3.34, 13.102], [3.169, 9.213, 12.219], [7.882, 5.614, 7.123], [3.874, 9.891, 6.147], [2.011, 6.292, 8.612], [9.192, 1.894, 11.738], [9.848, 7.946, 9.39], [5.508, 2.968, 5.98], [8.656, 3.537, 13.498], [10.183, 0.298, 5.513], [0.75, 9.684, 6.076], [4.953, 0.424, 5.444], [8.307, 8.127, 8.947], [9.308, 1.839, 7.461], [4.0, 3.835, 9.151], [10.317, 0.048, 10.12], [4.342, 4.292, 10.692], [0.666, 5.363, 5.004], [6.073, 1.426, 6.126], [3.725, 6.947, 6.309], [9.153, 5.271, 6.278], [5.13, 4.514, 8.118], [2.58, 4.662, 8.82], [7.937, 2.832, 12.294], [10.303, 4.247, 5.819], [4.221, 5.457, 5.852], [9.745, 3.388, 9.457], [1.102, 0.097, 9.099], [7.933, 10.314, 11.045], [8.113, 3.437, 9.485], [3.804, 10.355, 7.711], [9.434, 5.98, 11.099], [2.442, 7.147, 5.373], [4.506, 8.368, 6.072], [0.769, 9.697, 7.709], [0.193, 8.203, 5.61], [9.444, 0.321, 11.451], [0.387, 7.971, 11.902], [7.91, 7.113, 7.773], [4.909, 0.551, 8.661], [6.544, 2.039, 12.536], [7.689, 4.542, 8.344], [4.247, 2.142, 9.018], [3.37, 6.848, 7.906], [4.235, 0.94, 11.942], [3.829, 5.782, 13.03], [4.965, 1.923, 13.034], [0.452, 6.881, 23.339], [0.444, 2.879, 21.771], [0.452, 5.404, 21.955], [3.95, 1.627, 23.351], [2.098, 9.449, 20.03], [2.364, 6.45, 17.565], [2.201, 5.73, 23.771], [5.1, 5.997, 14.645], [2.668, 9.368, 15.426], [7.678, 1.181, 19.216], [5.699, 4.29, 22.245], [5.702, 0.478, 23.777], [0.448, 1.624, 23.35], [7.448, 10.657, 21.956], [3.027, 2.336, 16.642], [0.419, 8.267, 14.352], [10.35, 10.013, 18.016], [1.346, 6.629, 19.459], [3.955, 9.797, 19.268], [0.556, 4.78, 19.546], [7.45, 6.88, 23.341], [3.946, 8.127, 21.763], [0.45, 10.659, 21.949], [4.334, 8.566, 16.176], [2.198, 2.92, 23.725], [7.445, 2.88, 21.765], [7.641, 8.97, 17.776], [9.061, 7.524, 16.962], [5.702, 8.17, 23.719], [7.449, 1.628, 23.349], [3.951, 10.655, 21.962], [2.2, 4.288, 22.249], [5.619, 6.937, 16.495], [9.042, 2.499, 17.399], [4.986, 8.099, 14.312], [4.695, 10.286, 17.249], [5.7, 9.542, 22.247], [9.199, 9.544, 22.235], [5.654, 5.391, 17.773], [0.79, 9.496, 15.943], [5.724, 4.04, 20.099], [3.95, 6.875, 23.346], [2.194, 8.173, 23.716], [9.192, 2.924, 23.727], [7.446, 8.13, 21.756], [0.354, 8.458, 19.576], [2.27, 4.104, 20.178], [9.201, 5.735, 23.769], [3.949, 5.404, 21.956], [9.152, 9.32, 20.195], [9.2, 8.175, 23.706], [4.844, 1.654, 16.515], [3.946, 2.876, 21.766], [2.198, 9.541, 22.241], [5.649, 4.449, 15.819], [0.257, 0.935, 15.936], [3.778, 1.264, 19.295], [5.737, 9.402, 20.06], [7.392, 8.164, 19.672], [9.201, 0.48, 23.767], [5.7, 5.728, 23.769], [9.209, 7.11, 18.941], [5.757, 7.142, 11.877], [3.961, 3.175, 19.56], [2.195, 0.478, 23.77], [3.726, 5.014, 18.205], [7.449, 5.407, 21.954], [0.452, 8.129, 21.752], [5.697, 2.921, 23.72], [9.198, 4.292, 22.25], [0.68, 7.8, 17.153], [0.929, 2.562, 18.62], [7.964, 4.082, 15.538], [6.816, 5.534, 13.547], [0.568, 2.914, 12.876], [2.491, 7.613, 13.533], [5.375, 9.322, 12.449], [7.424, 7.655, 10.204], [9.154, 9.299, 15.814], [9.206, 4.161, 20.082], [5.58, 2.839, 18.006], [8.48, 7.783, 13.032], [0.891, 4.934, 17.553], [7.108, 1.006, 16.362], [7.567, 3.071, 19.212], [8.623, 6.079, 15.914], [0.7, 3.518, 15.096], [4.996, 1.273, 14.513], [8.644, 0.324, 17.258], [0.9, 2.823, 16.791], [3.167, 6.626, 15.706], [7.429, 6.352, 11.831], [1.944, 4.283, 11.966], [1.55, 1.017, 12.251], [9.736, 10.091, 12.848], [6.301, 6.678, 19.124]]}, "run_times": ["melt and quench of 2 cells with the learned potential PET-MAD, 64 runs (168 atoms): 3,967 to 7,503 s each on 4 vCPUs (AMD EPYC).", "r²SCAN relaxation, 128 runs (168 atoms): 435 to 2,648 s each on 16 vCPUs (AMD EPYC, Intel Xeon).", "HSE06 single point, 4 runs (168 atoms): 721 to 2,052 s each on 16 vCPUs (AMD EPYC, Intel Xeon)."]}